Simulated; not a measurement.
{"title": "The residual resistivity of CoAl (CsCl type) with Al on sites of Co, 2.8 for each 100 of all its sites, which is 6% of its Co sites", "composition, at.%": {"Co": 47.2, "Al": 52.8}, "the perfect crystal": "CoAl (CsCl type), Pm-3m (221)", "series": ["The residual resistivity of CoAl (CsCl type) with Al on sites of Co", "The residual resistivity of CoAl (CsCl type) with defects, about 3 for each 100 of all the crystal's sites", "The residual resistivity of aluminides with Al on sites of the other element, about 3 for each 100 of all the crystal's sites"], "method": "The Kubo–Greenwood formula, summed by our own script on the levels and velocities of plane-wave PAW DFT in VASP 6.6.1, in PBEsol, r²SCAN and LDA, all on structures that PBEsol relaxed at 400 eV on 2×2×2 k-points. Each method has one self-consistent run on each cell, on 8 other inequivalent k-points, at 400 eV, with a Gaussian smearing of 0.1 eV and the PBE PAW datasets Al and Co. The moments are collinear and began parallel, but were free to turn over, and no other magnetic order was tried. Each spin's resistivity is fitted alone, and the two are combined in parallel, as if no spin flipped. PBEsol comes first, since r²SCAN tends to overestimate metals' moments. Since weak moments are easily lost, each run's charge first settled without spin, and moments of 0.8 μB on each Co then had 20 steps of plain mixing, before Pulay's. The atoms' relaxation lacked that care, and may have had smaller moments or none. The perfect crystal was run without spin, though r²SCAN gives it moments in some of our other runs. A periodic cell conducts perfectly by itself, so each one's conductivity, as a mean over directions, was summed with an added scattering rate η of 0.1 to 0.5 eV (a Lorentzian's half width), and fitted to 1/(ρ + aη) + cη. The result is the cells' mean ρ, and the extrapolation is our own. The atoms are at rest, so it leaves out phonons, as well as grain boundaries, surfaces, spin–orbit coupling and localisation beyond the cell.", "structures found by": "Three supercells of different shapes each had 106 Co and 106 Al sites. In each, 6 random Co atoms were replaced by Al. Each cell was shaken and relaxed on the learned potential PET-MAD, and PBEsol then relaxed its atoms and its cell. The disorder is frozen in, and wasn't annealed. We didn't calculate whether the crystal would hold so much, or would hold it in this form, so a real film may instead have other defects, clusters or a second phase.", "our tests": "We compared about 680 of our results with about 3 defects for each 100 sites, in PBEsol, with the dilute limit by another method and program, which they needn't match exactly. In hosts with ample carriers, about 530 defects with no spin gave a median of 0.99 times that limit, with four fifths between 0.78 and 1.22 times, and all between 0.3 and 2.5. Another 70 weak scatterers, whose limit is under 5 µΩ·cm, gave 0.8 to 2.3 times, and 34 that were run with spin 0.2 to 1.9. In semimetals and other hosts with few carriers, 46 gave 0.1 to 3.3 times. That leaves out the cases that we call unresolved and ten whose guests lay in another place, and no larger amount was compared. The functionals share these errors, so their spread is no bound on them.", "lab check": "This method narrowly passed its lab check on crystals. r²SCAN (or PBEsol, for three with moments) was off by a factor of 1.32 on average, where our limit for passing is 1.35, against the measured residual resistivities of 21 crystals with 2 to 26% of vacancies or solutes. It gave 0.6 to 1.3 times the measured value, but 3.5 times for one nitride whose perfect crystal is unstable. It put in the right order all ten pairs that differ only in amount, and whose measured values differ by over 20%. None had interstitials or exchanged atoms, and none was of NiAl, TiN, Ru, Mo, Rh or Ir.", "doubts": ["Its moments began parallel, and its electrons' spins never flip. Unaligned moments or spin–orbit coupling could raise the value. r²SCAN tends to overestimate metals' moments.", "Some of these results are doubtful; see the notes after them."], "results": {"PBEsol": {"the same from each cell alone, µΩ·cm": [42.8, 31.7, 64.5], "the same from η of 0.2 to 0.6 eV, µΩ·cm": 60.4, "the same for each spin alone, along the starting moments and against them, as a mean over the cells with spin, µΩ·cm": [88, 98], "the same for the perfect crystal, which should give zero, µΩ·cm": 3.5, "states at the Fermi level, per eV and atom": 0.51, "the perfect crystal's states there": 0.36, "mean and largest size of an atom's moment, μB": [0.01, 0.19]}, "r²SCAN": {"the residual resistivity, in µΩ·cm": 62.5, "the same from each cell alone, µΩ·cm": [54.2, 53.5, 79.9], "the same from η of 0.2 to 0.6 eV, µΩ·cm": 70.2, "the same for each spin alone, along the starting moments and against them, as a mean over the cells with spin, µΩ·cm": [87, 220], "the same for the perfect crystal, which should give zero, µΩ·cm": 3.5, "states at the Fermi level, per eV and atom": 0.34, "mean and largest size of an atom's moment, μB": [0.19, 0.84], "each cell's net moment and the sum of its atoms' moments' sizes, μB": [[29.0, 36.2], [27.9, 41.8], [23.8, 42.0]]}, "LDA": {"the same from each cell alone, µΩ·cm": [38.3, 33.2, 65.5], "the same from η of 0.2 to 0.6 eV, µΩ·cm": 58.6, "the same for each spin alone, along the starting moments and against them, as a mean over the cells with spin, µΩ·cm": [91, 91], "the same for the perfect crystal, which should give zero, µΩ·cm": 3.2, "states at the Fermi level, per eV and atom": 0.53, "the perfect crystal's states there": 0.37, "mean and largest size of an atom's moment, μB": [0.0, 0.01], "each cell's net moment and the sum of its atoms' moments' sizes, μB": [[0.0, 0.0], [0.0, 0.0], [0.0, 0.0]]}}, "the methods' range, as % of their mean": 33, "the resistivity over the number of defects for each 100 of all the sites, µΩ·cm": {"PBEsol": 16, "r²SCAN": 22, "LDA": 16}, "the relaxed cells, in PBEsol": {"density, g/cm³": 6.1, "the perfect crystal's density, g/cm³": 6.36, "swelling over the perfect crystal with as many sites, % by volume (unsure by 0.5 points or more)": 2.0, "the largest principal strain of any cell against the perfect crystal, at equal volumes, % (unsure by up to 2 points)": 0.1, "rms move of the atoms from their sites, Å": 0.06, "shortest and typical distance from an atom of the first element to the nearest of the second, Å": {"Co–Co": [2.77, 2.82], "Co–Al": [2.35, 2.43], "Al–Al": [2.51, 2.76]}}, "the first cell": {"vectors, Å": [[-0.001, -11.354, 5.677], [2.844, -5.676, -11.352], [14.199, 2.838, 2.834]], "atoms, Å": [["Al", 4.22, -10.02, -7.14], ["Al", 4.25, -15.6, -4.26], ["Al", 4.18, -12.83, -4.19], ["Al", 4.27, -12.76, -1.41], ["Al", 4.14, -9.96, -4.15], ["Al", 4.28, -9.95, -1.41], ["Al", 4.19, -9.88, 1.36], ["Al", 4.2, -9.88, 4.31], ["Al", 2.83, -8.52, -8.59], ["Al", 4.25, -6.96, -7.11], ["Al", 4.19, -7.02, -4.19], ["Al", 4.28, -7.11, -1.42], ["Al", 4.27, -7.1, 1.41], ["Al", 4.35, -7.16, 4.17], ["Al", 4.26, -4.25, -7.09], ["Al", 4.27, -4.25, -4.25], ["Al", 4.27, -4.26, -1.43], ["Al", 4.26, -4.26, 1.41], ["Al", 7.21, -9.93, -7.21], ["Al", 4.19, -12.82, 1.37], ["Al", 4.22, -1.47, -1.37], ["Al", 4.21, -1.48, 1.37], ["Al", 7.04, -15.55, -4.32], ["Al", 7.2, -12.85, -4.16], ["Al", 7.1, -12.77, -1.41], ["Al", 5.73, -11.43, -5.64], ["Al", 7.23, -9.94, -4.15], ["Al", 7.09, -9.94, -1.42], ["Al", 7.18, -9.88, 1.35], ["Al", 5.69, -11.34, 2.82], ["Al", 7.17, -9.88, 4.3], ["Al", 7.11, -7.09, -7.11], ["Al", 5.65, -8.51, -5.63], ["Al", 7.18, -7.02, -4.19], ["Al", 7.1, -7.1, -1.42], ["Al", 7.11, -7.1, 1.41], ["Al", 7.11, -7.09, 4.25], ["Al", 9.96, -12.76, -4.26], ["Al", 7.04, -4.2, -7.03], ["Al", 7.11, -4.25, -4.24], ["Al", 7.1, -4.26, -1.42], ["Al", 7.11, -4.27, 1.41], ["Al", 7.11, -4.27, 4.26], ["Al", 7.17, -12.83, 1.37], ["Al", 7.16, -1.47, -1.37], ["Al", 7.17, -1.48, 1.35], ["Al", 10.0, -7.16, -7.04], ["Al", 7.18, -9.87, 7.02], ["Al", 9.95, -12.78, -1.42], ["Al", 9.96, -9.94, -4.27], ["Al", 9.95, -9.93, -1.42], ["Al", 9.95, -9.94, 1.42], ["Al", 9.95, -9.93, 4.25], ["Al", 9.95, -7.1, -4.26], ["Al", 9.96, -7.09, -1.42], ["Al", 9.94, -7.1, 1.42], ["Al", 9.95, -7.09, 4.24], ["Al", 12.79, -12.75, -4.26], ["Al", 8.57, -5.63, -8.55], ["Al", 10.03, -4.2, -7.03], ["Al", 9.95, -4.26, -4.25], ["Al", 9.96, -4.26, -1.42], ["Al", 9.94, -4.28, 1.42], ["Al", 9.94, -4.27, 4.25], ["Al", 9.95, -1.42, -4.25], ["Al", 9.95, -1.42, -1.43], ["Al", 9.94, -1.42, 1.42], ["Al", 12.78, -7.09, -7.1], ["Al", 9.94, 1.42, 1.42], ["Al", 12.78, -12.77, -1.43], ["Al", 12.78, -9.94, -4.25], ["Al", 12.77, -9.94, -1.42], ["Al", 12.78, -9.93, 1.42], ["Al", 12.78, -9.93, 4.25], ["Al", 12.78, -7.1, -4.26], ["Al", 12.78, -7.11, -1.42], ["Al", 12.78, -7.1, 1.42], ["Al", 12.77, -7.1, 4.25], ["Al", 12.77, -7.1, 7.08], ["Al", 12.79, -4.26, -7.1], ["Al", 12.73, -4.32, -4.32], ["Al", 12.71, -4.33, -1.35], ["Al", 12.78, -4.26, 1.42], ["Al", 12.77, -4.27, 4.25], ["Al", 15.61, -9.94, -4.26], ["Al", 12.73, -1.34, -4.32], ["Al", 12.7, -1.34, -1.35], ["Al", 12.78, -1.42, 1.42], ["Al", 12.7, -1.5, 4.18], ["Al", 12.78, 1.42, 1.41], ["Al", 15.54, -4.18, -7.17], ["Al", 15.6, -12.76, -1.43], ["Al", 15.6, -9.93, -1.42], ["Al", 15.6, -9.94, 1.43], ["Al", 1.41, -12.76, 1.42], ["Al", 15.56, -7.15, -4.19], ["Al", 15.6, -7.1, -1.42], ["Al", 1.4, -9.94, -1.41], ["Al", 1.41, -9.94, 1.42], ["Al", 1.41, -9.94, 4.25], ["Al", 15.61, -4.26, -4.25], ["Al", 15.67, -4.32, -1.37], ["Al", 1.4, -7.09, -1.42], ["Al", 1.41, -7.1, 1.41], ["Al", 4.18, -12.83, -7.17], ["Al", 15.65, -1.38, -4.32], ["Al", 14.15, -2.81, -2.79], ["Al", 1.47, -4.19, -4.19], ["Al", 1.39, -4.26, -1.42], ["Al", 1.49, -4.34, 1.36], ["Al", 1.4, -1.41, -1.43], ["Al", 4.32, -7.02, -10.0], ["Co", 14.17, -2.82, 5.65], ["Co", 14.19, -8.5, 8.5], ["Co", 2.83, -14.19, -5.68], ["Co", 2.82, -14.19, -2.83], ["Co", 2.84, -11.38, -5.67], ["Co", 2.81, -11.37, -2.8], ["Co", 2.82, -11.36, 0.0], ["Co", 2.87, -11.35, 2.84], ["Co", 2.88, -8.52, -5.69], ["Co", 2.83, -8.52, -2.79], ["Co", 2.82, -8.5, -0.02], ["Co", 2.83, -8.51, 2.83], ["Co", 2.81, -5.69, -8.54], ["Co", 2.79, -5.66, -5.66], ["Co", 2.82, -5.66, -2.81], ["Co", 2.85, -5.7, -0.04], ["Co", 2.85, -5.7, 2.86], ["Co", 2.82, -2.85, -5.69], ["Co", 2.84, -2.82, -2.82], ["Co", 2.82, -2.87, -0.02], ["Co", 2.84, 0.01, -0.02], ["Co", 5.66, -14.09, -5.68], ["Co", 5.67, -14.19, -2.83], ["Co", 5.69, -11.37, -2.88], ["Co", 5.68, -11.35, 0.06], ["Co", 5.64, -8.52, -8.49], ["Co", 5.68, -8.52, -2.89], ["Co", 5.69, -8.52, 0.0], ["Co", 5.71, -8.59, 2.81], ["Co", 5.7, -8.51, 5.67], ["Co", 5.72, -5.65, -8.52], ["Co", 5.7, -5.7, -5.65], ["Co", 5.69, -5.68, -2.83], ["Co", 5.69, -5.68, -0.01], ["Co", 5.71, -5.69, 2.81], ["Co", 5.67, -2.82, -5.66], ["Co", 5.68, -2.8, -2.84], ["Co", 5.69, -2.85, 0.0], ["Co", 5.72, -2.79, 2.81], ["Co", 5.69, 0.01, 0.0], ["Co", 8.56, -14.27, -2.81], ["Co", 8.49, -11.37, -5.68], ["Co", 8.56, -11.36, -2.81], ["Co", 8.54, -11.36, -0.01], ["Co", 8.5, -11.36, 2.83], ["Co", 8.49, -8.52, -5.67], ["Co", 8.55, -8.49, -2.82], ["Co", 8.54, -8.5, -0.02], ["Co", 8.54, -8.51, 2.83], ["Co", 8.56, -8.48, 5.67], ["Co", 8.54, -5.67, -5.71], ["Co", 8.55, -5.66, -2.81], ["Co", 8.53, -5.68, 0.0], ["Co", 8.52, -5.68, 2.83], ["Co", 8.55, -2.85, -5.68], ["Co", 8.53, -2.85, -2.84], ["Co", 8.56, -2.87, -0.01], ["Co", 8.53, -2.85, 2.83], ["Co", 8.54, 0.0, -0.01], ["Co", 11.38, -14.18, -2.84], ["Co", 11.38, -11.35, -5.68], ["Co", 11.36, -11.35, -2.84], ["Co", 11.34, -11.33, -0.02], ["Co", 11.36, -11.34, 2.84], ["Co", 11.39, -8.54, -5.66], ["Co", 11.36, -8.52, -2.84], ["Co", 11.36, -8.52, 0.0], ["Co", 11.36, -8.52, 2.83], ["Co", 11.35, -8.51, 5.67], ["Co", 11.33, -5.68, -8.52], ["Co", 11.35, -5.7, -5.69], ["Co", 11.36, -5.69, -2.84], ["Co", 11.35, -5.7, 0.02], ["Co", 11.36, -5.68, 2.83], ["Co", 11.36, -5.68, 5.67], ["Co", 11.38, -2.82, -5.66], ["Co", 11.41, -2.84, -2.84], ["Co", 11.35, -2.84, 0.01], ["Co", 11.34, -2.86, 2.81], ["Co", 11.34, 0.02, 0.02], ["Co", 11.36, 0.0, 2.83], ["Co", 14.18, -14.17, -2.87], ["Co", 14.2, -11.36, -2.84], ["Co", 14.19, -11.34, -0.01], ["Co", 14.19, -11.39, 2.84], ["Co", 14.19, -8.53, -5.68], ["Co", 14.17, -8.54, -2.83], ["Co", 14.19, -8.52, 0.0], ["Co", 14.19, -8.51, 2.84], ["Co", 14.18, -8.52, 5.67], ["Co", 14.24, -5.69, -5.69], ["Co", 14.18, -5.65, -2.83], ["Co", 14.19, -5.69, 0.0], ["Co", 14.19, -5.68, 2.83], ["Co", 14.17, -5.71, 5.65], ["Co", 14.18, -2.83, -5.65], ["Co", 14.19, -2.84, -0.05], ["Co", 14.19, -2.85, 2.83], ["Co", 14.19, 0.01, 0.0], ["Co", 14.2, 0.0, 2.89]]}, "notes_on_the_results": {"doubts": ["In PBEsol and LDA the cells differ so much that the value is over 15% unsure.", "In PBEsol and LDA a higher range of η moves the value by over 20%.", "The methods differ by over 30%."]}, "run_times": ["relaxations with the learned potential PET-MAD, and not DFT, 4 runs (212 atoms): 19 to 36 s each on 4 vCPUs (AMD EPYC, Intel Xeon).", "PBEsol test for moments, in VASP, 4 runs (212 atoms): 1,577 to 1,795 s each on 32 vCPUs (AMD EPYC).", "PBEsol relaxation, in VASP, 4 runs (212 atoms): 484 to 1,219 s each on 32 vCPUs (AMD EPYC, Intel Xeon).", "r²SCAN single point with optical matrix elements, in VASP, 6 runs (212 atoms): 1,456 to 16,030 s each on 32 vCPUs (AMD EPYC, Intel Xeon).", "PBEsol single point with optical matrix elements, in VASP, 6 runs (212 atoms): 1,378 to 5,413 s each on 32 vCPUs (AMD EPYC, Intel Xeon).", "LDA single point with optical matrix elements, in VASP, 6 runs (212 atoms): 1,866 to 22,187 s each on 32 vCPUs (AMD EPYC, Intel Xeon)."]}